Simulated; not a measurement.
{"material": "amorphous SiO₂/largely crystalline HfO₂ with an oxide layer of 75% Mo and 25% La", "family": "dipole layers between amorphous silica and largely crystalline hafnia", "design": {"dopant": "Mo", "codopant": "La", "share": 25}, "added_cations_1e14_per_cm2": {"La": 1.81, "Mo": 5.44}, "method": "Learned potentials made this structure. NEP89 quenched the two films, and PET-MAD relaxed them, and then, with every mass set to 25 u, melted the middle of the stack at 5000 K, held it at 3200 K for 4.5 ps, cooled it to 1400 K in 9 ps and then to 100 K, and relaxed it. r²SCAN at 500 eV (PAW, Γ point, dipole correction) then relaxed it for up to 12 steps, towards 0.12 eV/Å. Atoms tagged 0 stayed where the potentials put them, and those tagged 2 moved as one body. The undoped stacks' and crystalline oxides' values were calculated beforehand in the DFT code, with the same PAW files. A threshold shift is the vacuum step of a blank, which is the same stack with a layer of HfO₂, less this stack's.", "check_against_measurements": "This method missed its check: for six elements, differences between mean shifts were 0.32 V off, where 0.25 was allowed and predicting no change gives 0.44. That supports a large change's direction, and not its size. The other quantities are unchecked. No measured shift was compared for Mo.", "limits": "There is no silicon channel, gate metal or fixed charge, and the layer was put at the interface by hand. The potentials have no explicit long-range electrostatics. PET-MAD's energies favour large dipoles more than r²SCAN's do, so it probably exaggerates differences between layers. The slab's free faces can set its gap. The melt's height is fixed by an assumed volume for each oxide, which the added thickness mostly repeats.", "note": "This is one small glass. Its step scatters from glass to glass by 0.6 to 1.2 V, depending on the layer, so only the mean of many is a prediction. A state's shares are as the DFT code divides it among the atoms, and another division would give other shares.", "zero_of_the_shifts": "The blank only adds HfO₂ to HfO₂, which should shift nothing, yet its vacuum step lies 0.26 ± 0.05 V from that of the stack with no layer, for an unknown cause. So the zero of these shifts is unsure by about that much, and those from the blank were mostly more negative than the measured ones.", "threshold_shift_of_all_cells_V": {"mean": -0.326, "standard_error": 0.084, "cells": 125, "mean_from_the_stack_with_no_layer": -0.053}, "r2SCAN": {"vacuum_step_hafnia_less_silica_eV": 1.98, "slab_gap_eV": 1.951, "highest_filled_state_shares": {"Si": 0.0, "O": 0.95, "Hf": 0.04, "Mo": 0.0, "La": 0.0}, "lowest_empty_state_shares": {"Si": 0.39, "O": 0.61, "Hf": 0.0, "Mo": 0.0, "La": 0.0}, "threshold_shift_V": -2.832, "largest_force_left_eV_per_angstrom": 0.067, "dopants": {"La": {"effective_coordination_number": 5.31, "oxygen_bond_angstrom": 2.406, "share_of_its_oxygens_on_Si": 0.1, "share_of_its_oxygens_on_Hf": 0.4}, "Mo": {"effective_coordination_number": 4.27, "oxygen_bond_angstrom": 1.805, "share_of_its_oxygens_on_Si": 0.0, "share_of_its_oxygens_on_Hf": 0.54}}, "Si_O_Si_bridges": 47, "oxygens_on_one_Si": 1, "O_O_bonds": 0}, "structure_from_the_learned_potentials": {"cell_angstrom": [10.5, 10.5, 31.0], "elements": "Si O Si O O O O O O Si O O O O Si Si O Si O Si O O O O Si O Si Si O O Si O O Si Si Si O O O Si O Si O O O Si Si Si Si O O O O O O O O O O O Si Si O O Si O O Si O O O O O O O Hf Hf O O Hf O O O Hf O O Hf O Hf O O Hf O Hf O O Hf Hf O O Hf O O Hf O O O O Hf Hf Hf O O O O O Hf O Hf O O O O O O O O Hf Hf O O O Hf Hf Hf O O O O O O Hf Hf O Mo O Mo Mo O O La O O Mo Mo O O O O O O O O O O La O O O O Mo O O", "tags": "00010100001101010001111001111001111101100101001000011001000111011110001111212111112121212121211111221211212122221112212222211211122122121222122211111111111111111111111111111", "positions_angstrom": [[9.522, 5.212, 6.656], [1.116, 10.161, 7.866], [8.882, 2.516, 6.649], [1.46, 9.924, 11.897], [2.77, 6.05, 5.823], [8.162, 2.978, 12.575], [8.828, 3.955, 5.872], [6.67, 3.954, 9.222], [2.35, 8.626, 5.941], [1.227, 9.735, 6.277], [8.834, 3.025, 18.06], [9.137, 5.537, 12.74], [7.623, 1.512, 6.382], [4.588, 8.336, 10.257], [9.323, 7.994, 6.596], [3.375, 4.431, 9.4], [2.025, 3.406, 5.561], [4.542, 7.228, 9.106], [2.175, 1.933, 7.612], [2.656, 0.415, 11.389], [8.531, 1.212, 10.716], [0.741, 1.867, 9.717], [2.379, 1.964, 11.693], [5.944, 7.46, 8.288], [6.15, 8.318, 6.908], [4.045, 10.318, 11.936], [9.487, 7.044, 13.305], [0.305, 8.664, 9.126], [2.732, 0.224, 9.739], [8.635, 5.38, 8.023], [1.447, 2.0, 6.154], [7.51, 9.273, 10.73], [6.142, 2.087, 11.148], [7.246, 9.192, 12.359], [9.207, 4.105, 11.999], [1.292, 2.894, 10.917], [1.71, 0.561, 5.434], [4.257, 3.116, 9.69], [5.775, 8.53, 12.606], [3.375, 7.465, 6.392], [9.518, 6.581, 5.813], [7.511, 1.651, 11.924], [7.717, 8.217, 6.488], [4.235, 5.769, 9.755], [3.365, 7.484, 8.017], [2.111, 4.739, 6.537], [1.528, 8.3, 11.773], [8.258, 4.146, 8.999], [6.875, 0.624, 7.548], [3.033, 4.495, 7.833], [9.944, 7.774, 8.102], [7.306, 0.286, 12.817], [0.189, 3.421, 11.958], [5.924, 9.937, 7.0], [8.842, 2.826, 8.247], [0.343, 7.508, 12.465], [4.935, 7.755, 5.936], [0.576, 4.932, 7.036], [10.242, 9.147, 5.907], [1.367, 7.991, 10.09], [8.464, 10.311, 9.95], [5.79, 2.663, 9.675], [5.98, 1.523, 8.54], [9.98, 9.729, 9.935], [4.384, 8.727, 11.809], [8.91, 4.402, 10.428], [8.351, 8.201, 12.981], [1.67, 0.915, 8.764], [10.326, 1.927, 6.277], [8.086, 10.448, 8.393], [2.019, 4.203, 10.263], [3.036, 7.884, 12.235], [1.064, 2.106, 19.571], [1.368, 8.953, 21.428], [1.496, 4.659, 25.562], [1.586, 0.057, 20.022], [8.501, 6.104, 24.032], [6.746, 3.986, 19.728], [8.125, 0.926, 21.925], [10.299, 7.581, 21.429], [8.683, 10.196, 18.416], [6.794, 1.209, 19.834], [6.744, 2.269, 23.556], [10.497, 2.515, 21.338], [1.49, 2.216, 25.499], [8.57, 3.333, 21.224], [3.245, 3.512, 25.138], [4.918, 6.367, 21.901], [6.746, 3.518, 25.142], [3.404, 1.242, 19.812], [4.999, 9.91, 25.558], [3.324, 2.537, 21.435], [10.243, 7.511, 23.541], [3.248, 7.862, 21.493], [6.73, 9.282, 20.031], [1.54, 6.371, 21.945], [4.973, 10.355, 20.176], [2.037, 7.716, 18.418], [6.749, 10.238, 23.745], [8.502, 9.916, 25.556], [6.739, 2.501, 21.44], [3.249, 4.982, 23.746], [1.812, 4.938, 18.123], [6.826, 7.701, 21.39], [10.246, 10.238, 23.735], [5.001, 1.119, 21.851], [3.244, 2.261, 23.551], [5.055, 3.684, 21.576], [4.999, 0.853, 24.036], [10.249, 8.765, 25.124], [1.497, 0.85, 24.024], [10.238, 2.265, 23.545], [1.638, 1.125, 21.905], [10.293, 4.31, 20.052], [3.974, 10.296, 15.334], [8.497, 2.223, 25.508], [4.999, 6.101, 24.035], [1.347, 9.366, 15.094], [3.25, 8.764, 25.129], [6.759, 7.517, 23.55], [3.253, 7.51, 23.546], [3.251, 10.234, 23.738], [4.993, 4.662, 25.566], [3.246, 9.184, 19.77], [4.96, 8.915, 21.65], [1.499, 7.468, 25.494], [9.502, 3.478, 15.018], [1.641, 5.149, 20.199], [5.052, 5.253, 20.095], [8.509, 7.473, 25.507], [6.748, 4.989, 23.753], [10.024, 0.542, 20.433], [8.497, 0.857, 24.03], [1.498, 6.096, 24.028], [2.283, 2.842, 18.138], [4.992, 2.219, 25.512], [0.563, 6.898, 19.677], [5.004, 7.469, 25.505], [8.498, 4.667, 25.563], [10.248, 4.983, 23.742], [1.605, 3.703, 21.734], [6.754, 8.766, 25.134], [10.244, 3.513, 25.134], [1.5, 9.91, 25.549], [4.876, 9.337, 16.634], [3.736, 8.075, 17.176], [2.12, 0.401, 15.518], [8.258, 10.47, 20.086], [3.236, 6.569, 19.891], [10.424, 0.726, 15.875], [0.814, 5.207, 15.942], [8.538, 6.482, 21.893], [0.904, 7.263, 16.903], [8.553, 4.262, 19.292], [4.5, 4.666, 16.397], [2.286, 0.898, 17.245], [2.025, 1.634, 14.361], [7.91, 1.514, 16.161], [3.934, 3.017, 16.882], [3.134, 5.408, 15.495], [0.918, 9.37, 18.485], [5.191, 10.343, 18.034], [8.758, 8.866, 21.073], [4.909, 5.421, 17.967], [9.762, 7.002, 14.861], [9.894, 8.897, 16.525], [0.706, 3.03, 16.916], [6.349, 8.698, 16.046], [8.647, 5.754, 18.507], [3.298, 3.881, 19.809], [9.453, 2.247, 16.247], [6.433, 6.632, 19.868], [5.875, 4.574, 15.408]]}, "structure_after_r2SCAN": {"cell_angstrom": [10.5, 10.5, 31.0], "elements": "Si O Si O O O O O O Si O O O O Si Si O Si O Si O O O O Si O Si Si O O Si O O Si Si Si O O O Si O Si O O O Si Si Si Si O O O O O O O O O O O Si Si O O Si O O Si O O O O O O O Hf Hf O O Hf O O O Hf O O Hf O Hf O O Hf O Hf O O Hf Hf O O Hf O O Hf O O O O Hf Hf Hf O O O O O Hf O Hf O O O O O O O O Hf Hf O O O Hf Hf Hf O O O O O O Hf Hf O Mo O Mo Mo O O La O O Mo Mo O O O O O O O O O O La O O O O Mo O O", "tags": "00010100001101010001111001111001111101100101001000011001000111011110001111212111112121212121211111221211212122221112212222211211122122121222122211111111111111111111111111111", "positions_angstrom": [[9.522, 5.212, 6.656], [1.116, 10.161, 7.866], [8.882, 2.516, 6.649], [1.471, 9.925, 11.884], [2.77, 6.05, 5.823], [8.158, 2.963, 12.572], [8.828, 3.955, 5.872], [6.67, 3.954, 9.222], [2.35, 8.626, 5.941], [1.227, 9.735, 6.277], [9.328, 2.616, 17.781], [9.139, 5.53, 12.711], [7.623, 1.512, 6.382], [4.593, 8.347, 10.235], [9.323, 7.994, 6.596], [3.378, 4.432, 9.403], [2.025, 3.406, 5.561], [4.542, 7.228, 9.106], [2.175, 1.933, 7.612], [2.668, 0.436, 11.423], [8.515, 1.207, 10.709], [0.713, 1.881, 9.669], [2.388, 2.0, 11.61], [5.944, 7.46, 8.288], [6.15, 8.318, 6.908], [4.076, 10.32, 11.896], [9.535, 7.012, 13.312], [0.296, 8.636, 9.161], [2.72, 0.236, 9.748], [8.635, 5.38, 8.023], [1.447, 2.0, 6.154], [7.546, 9.237, 10.736], [6.145, 2.074, 11.145], [7.28, 9.153, 12.378], [9.202, 4.088, 12.013], [1.275, 2.904, 10.871], [1.71, 0.561, 5.434], [4.264, 3.122, 9.676], [5.8, 8.499, 12.569], [3.375, 7.465, 6.392], [9.518, 6.581, 5.813], [7.506, 1.632, 11.941], [7.717, 8.217, 6.488], [4.237, 5.77, 9.745], [3.365, 7.484, 8.017], [2.111, 4.739, 6.537], [1.553, 8.303, 11.787], [8.258, 4.146, 8.999], [6.875, 0.624, 7.548], [3.033, 4.495, 7.833], [9.944, 7.774, 8.102], [7.318, 0.254, 12.805], [0.183, 3.409, 11.918], [5.924, 9.937, 7.0], [8.842, 2.826, 8.247], [0.341, 7.49, 12.385], [4.935, 7.755, 5.936], [0.576, 4.932, 7.036], [10.242, 9.147, 5.907], [1.394, 7.988, 10.08], [8.463, 10.301, 9.959], [5.794, 2.66, 9.686], [5.98, 1.523, 8.54], [9.989, 9.739, 9.92], [4.406, 8.73, 11.802], [8.907, 4.383, 10.426], [8.393, 8.168, 12.981], [1.67, 0.915, 8.764], [10.326, 1.927, 6.277], [8.086, 10.448, 8.393], [2.002, 4.22, 10.226], [3.064, 7.879, 12.215], [1.657, 1.763, 19.353], [1.945, 8.63, 21.235], [2.072, 4.357, 25.36], [2.169, -0.27, 19.85], [9.077, 5.802, 23.83], [7.281, 3.626, 19.479], [8.718, 0.642, 21.698], [10.864, 7.278, 21.248], [9.231, 9.977, 18.238], [7.322, 0.878, 19.656], [7.32, 1.966, 23.354], [11.049, 2.174, 21.126], [2.065, 1.914, 25.297], [9.117, 3.029, 20.974], [3.82, 3.21, 24.936], [5.486, 6.062, 21.678], [7.322, 3.216, 24.941], [3.983, 0.89, 19.639], [5.575, 9.608, 25.357], [3.874, 2.217, 21.229], [10.818, 7.209, 23.339], [3.825, 7.537, 21.294], [7.318, 8.942, 19.822], [2.107, 6.052, 21.738], [5.554, 10.027, 19.98], [2.58, 7.394, 18.232], [7.325, 9.936, 23.543], [9.078, 9.614, 25.354], [7.269, 2.199, 21.238], [3.825, 4.68, 23.545], [2.359, 4.67, 17.903], [7.397, 7.362, 21.181], [10.821, 9.936, 23.533], [5.579, 0.816, 21.656], [3.82, 1.959, 23.349], [5.596, 3.388, 21.354], [5.575, 0.551, 23.834], [10.825, 8.463, 24.923], [2.072, 0.548, 23.822], [10.813, 1.963, 23.343], [2.208, 0.817, 21.703], [10.854, 3.915, 19.754], [4.48, 9.987, 15.113], [9.073, 1.921, 25.306], [5.575, 5.799, 23.833], [1.87, 9.074, 14.88], [3.826, 8.462, 24.927], [7.335, 7.214, 23.348], [3.828, 7.208, 23.344], [3.827, 9.932, 23.536], [5.569, 4.36, 25.365], [3.809, 8.833, 19.559], [5.53, 8.604, 21.45], [2.074, 7.166, 25.292], [10.002, 3.278, 14.79], [2.172, 4.829, 20.014], [5.597, 4.939, 19.869], [9.084, 7.17, 25.305], [7.324, 4.687, 23.551], [10.609, 0.224, 20.243], [9.072, 0.555, 23.828], [2.074, 5.794, 23.826], [2.789, 2.568, 17.906], [5.568, 1.917, 25.31], [1.099, 6.577, 19.482], [5.58, 7.167, 25.303], [9.074, 4.365, 25.361], [10.823, 4.681, 23.54], [2.143, 3.38, 21.521], [7.33, 8.464, 24.933], [10.82, 3.21, 24.932], [2.076, 9.608, 25.347], [5.377, 9.016, 16.409], [4.244, 7.746, 16.935], [2.63, 0.108, 15.287], [8.823, 10.164, 19.937], [3.785, 6.234, 19.686], [10.987, 0.493, 15.633], [1.281, 4.977, 15.788], [9.113, 6.166, 21.684], [1.409, 7.011, 16.708], [9.089, 3.866, 19.051], [4.98, 4.387, 16.17], [2.807, 0.624, 16.997], [2.607, 1.269, 14.037], [8.472, 1.185, 15.728], [4.449, 2.728, 16.646], [3.602, 5.124, 15.271], [1.487, 9.071, 18.292], [5.73, 9.992, 17.816], [9.339, 8.565, 20.894], [5.429, 5.128, 17.731], [9.946, 6.935, 14.821], [10.4, 8.722, 16.469], [1.217, 2.782, 16.671], [6.82, 8.371, 15.757], [9.177, 5.349, 18.251], [3.821, 3.552, 19.584], [9.956, 1.996, 15.983], [7.018, 6.275, 19.658], [6.329, 4.299, 15.138]]}, "run_times": ["melt and quench of 2 cells with the learned potential PET-MAD, 64 runs (173 atoms): 2,351 to 5,609 s each on 4 vCPUs (AMD EPYC, Intel Xeon).", "r²SCAN relaxation, 127 runs (173 atoms): 161 to 933 s each on 16 vCPUs (AMD EPYC, Intel Xeon).", "HSE06 single point, 4 runs (173 atoms): 524 to 1,061 s each on 16 vCPUs (AMD EPYC, Intel Xeon)."]}